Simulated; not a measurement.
{"formula": "K3ErV2O8", "space_group": "P-3m1", "property": "band gap", "method": {"name": "HSE06, without phonons or spin–orbit coupling", "program": "our DFT code"}, "notes": ["Real 4f levels can lie within the gap, and absorb light below it.", "The remaining notes are on the crystal's structure and ground state.", "Er is calculated as trivalent, with its 4f electrons held in the core, so their moment and levels are left out. Its PAW file is pslibrary's, regenerated with an added f projector that was set by agreement with VASP."], "values": {"band_gap_eV": 4.98, "gap_type": "indirect", "valence_top_at": "M", "conduction_bottom_at": "Γ", "least_direct_gap_eV": 5.1, "least_direct_gap_at": "Γ"}, "structure": {"cell": {"a": 5.888, "c": 7.501}, "sites": [["K", "1a", 0, 0, 0], ["K", "2d", "1/3", "2/3", 0.3181], ["Er", "1b", 0, 0, 0.5], ["V", "2d", "1/3", "2/3", 0.759], ["O", "2d", "1/3", "2/3", 0.9782], ["O", "6i", 0.1743, 0.8257, 0.6769]], "relaxed_in": "r²SCAN", "starting_structure": "a calculated one from the Open Quantum Materials Database"}, "ground_state": {"method": "r²SCAN", "program": "our DFT code", "energy_above_hull_meV_per_atom": 0, "band_gap_eV": 3.79, "magnetic_order_without_4f_moments": "none"}, "notes_on_the_results": {"on_the_method": {"known_error": "In our tests on 35 oxides of early transition metals to which it gave over 4 eV, HSE06's gap was always wider than the measured one, mostly an edge of absorption, by 1.0 eV on average."}}, "run_times": {"this_property": ["Our DFT code, HSE06 single point with band energies (14 atoms, 36 k-points, bands at 4 k-points): 54 s on 16 vCPUs (AMD EPYC)."]}}